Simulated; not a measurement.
{"formula": "LiMg4Ru2H13", "space_group": "P6_3/mmc", "property": "surface energy and band edges", "of": {"face": "(0 0 0 1)", "termination": "MgH3, with Ru at 0.96 Å beneath it as cut"}, "method": {"name": "r²SCAN on a slab, with HSE06 for the band edges that are marked so", "program": "dft", "known_error": "In our tests on ten faces, ionisation energies were on average 0.4 eV off in HSE06 and 0.8 in r²SCAN, and up to 1.1 and 1.7 too low (MgO), and seven faces' affinities 0.3 and 0.4 eV off on average, and up to 0.9 and 1.2; the surface energy is untested."}, "notes": ["The cut breaks 31.7 Mg–H (2.34 Å) bonds per nm², for the two new faces together.", "The slab is bare and stoichiometric. A learned potential (PET-OMat) chose its cut and starting positions, from which r²SCAN relaxed it, with its middle held. A reconstruction may have been missed.", "The remaining notes are on the crystal's structure and ground state.", "The gap in r²SCAN is typically 20 to 30% too narrow, by our tests."], "structure": {"cell": {"a": 4.673, "c": 18.259}, "sites": [["Li", "2c", "1/3", "2/3", 0.25], ["Mg", "4e", 0, 0, 0.149], ["Mg", "4f", "1/3", "2/3", 0.5526], ["Ru", "4f", "1/3", "2/3", 0.1044], ["H", "2b", 0, 0, 0.25], ["H", "12k", 0.1653, 0.3306, 0.0515], ["H", "12k", 0.5007, 1.0014, 0.6596]], "relaxed_in": "r²SCAN", "starting_structure": "a calculated one from the Materials Cloud three-dimensional crystals database, as copied in the data set Massive Atomic Diversity", "slab": {"atoms": 160, "thickness_A": 36.5, "surface_cell": {"a": 4.67, "b": 8.09, "gamma": 90.0}}}, "values": {"surface_energy_J_per_m2": 0.47, "ionisation_energy_eV": 5.64, "electron_affinity_eV": 2.13, "ionisation_energy_hse06_eV": 6.31, "electron_affinity_hse06_eV": 1.78, "gap_at_face_eV": 3.51, "tensile_surface_stress_averaged_over_directions_N_per_m": 0.0, "outer_atoms_move_out_from_slab_middle_A": {"Mg": -0.34, "H": 0.08}}, "ground_state": {"method": "r²SCAN", "program": "dft", "energy_above_hull_meV_per_atom": 0, "magnetic_order": "none"}, "notes_on_the_results": {"notes": ["Relaxing doubles the face's cell."]}, "run_times": {"this_property": ["The learned potential PET-OMat, first guess at the structure, which DFT may not use (40 atoms): 8 s on 4 vCPUs (Intel Xeon).", "The learned potential PET-OMat, screening and relaxations of candidate slabs, 4 runs: from 3.9 min (at most 128 atoms, 1 face) to 10 min (at most 200 atoms, 5 faces) on 16 vCPUs (AMD EPYC), summing to 29 min.", "r²SCAN relaxation in a fixed cell, 6 runs (cell with vacuum): from 26 s (120 atoms, 4 k-points, 6 steps) to 1.8 min (200 atoms, 4 k-points, 7 steps) on 16 vCPUs (AMD EPYC), summing to 5.4 min.", "r²SCAN single point, 10 runs: from 11 s (80 atoms, 6 k-points, cell with vacuum) to 80 s (200 atoms, 10 k-points, cell with vacuum) on 16 vCPUs (AMD EPYC), summing to 5.2 min.", "r²SCAN single point, 2 runs (40 atoms): 25 s (60 k-points) and 27 s (70 k-points) on 4 vCPUs (AMD EPYC).", "r²SCAN single point with band energies, 3 runs (cell with vacuum): from 1.7 min (200 atoms, 10 k-points, bands at 13 k-points) to 2.8 min (200 atoms, 10 k-points, bands at 14 k-points) on 16 vCPUs (AMD EPYC), summing to 6.2 min.", "r²SCAN single point with band energies, 2 runs (40 atoms, bands at 1 k-point): 7 s (16 k-points) and 12 s (50 k-points) on 4 vCPUs (AMD EPYC).", "HSE06 single point with band energies (40 atoms, 16 k-points, bands at 1 k-point): 12 s on 16 vCPUs (AMD EPYC).", "HSE06 single point, 3 runs (cell with vacuum): from 59 s (80 atoms, 6 k-points) to 1.8 min (120 atoms, 3 k-points) on 16 vCPUs (AMD EPYC), summing to 3.9 min.", "Together these used 13 vCPU-hours.", "These runs were for 3 cuts of its faces together."]}}